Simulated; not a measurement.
{"formula": "Ba2Mg2Ga", "space_group": "C2/c", "property": "relaxed structure and formation energy", "method": {"name": "r²SCAN", "program": "dft", "known_error": "On alloys and other crystals with few anions or none in our tests, it missed measured formation enthalpies by 0.05 eV per atom and volumes by 1.5% on average. Its competing phases and elements may have used any of our builds. Put on one zero, their energies agreed within 0.13 meV per atom in nine of ten, but about one magnetic run in fifty ended in another state."}, "notes": ["A learned potential took the relaxation's first steps, and DFT finished it. No distortion of lower symmetry was looked for, except any that an order of spins or orbitals brings, so the crystal may be unstable against one.", "The hull is built from a list of measured and predicted phases of these elements, in the same method. Most of those were relaxed by a learned potential and then loosely by DFT, which in a few left the potential's cell as it was.", "The states at the Fermi level are averaged over about 0.1 eV.", "The formation energy is relative to bcc Ba, hcp Mg and α-Ga.", "Our list of phases has no other structure of this formula, so none was compared."], "values": {"formation_energy_eV_per_atom": -0.214, "energy_above_hull_meV_per_atom": 46, "cohesive_energy_eV_per_atom": 2.28, "band_gap_eV": 0.0, "states_at_fermi_level_per_eV_per_atom": 0.55, "unenhanced_sommerfeld_coefficient_mJ_per_K2_per_mol_of_atoms": 1.3, "density_g_per_cm3": 3.8, "volume_Å3_per_atom": 34.35, "magnetic_order": "none", "dimensions_of_bonding": 3, "is_polar": false, "nearest_neighbours_Å": {"Mg–Ga": 2.88, "Ba–Ga": 3.54}, "neighbours": {"Ba": "3 Ga (1 at 3.54, 1 at 3.82 and 1 at 3.84 Å), 5 Mg at 3.62 to 3.86 Å and 6 Ba at 4.04 to 4.36 Å", "Mg": "2 Ga at 2.88 and 2.92 Å, 2 Mg at 2.95 and 3.05 Å and 5 Ba at 3.62 to 3.86 Å", "Ga": "4 Mg (2 at 2.88 and 2 at 2.92 Å) and 6 Ba (2 at 3.54, 2 at 3.82 and 2 at 3.84 Å)"}, "lowest_mixture_of_other_formulas": [{"formula": "Ba2MgGa", "space_group": "Cmcm", "share_of_atoms": 0.4, "formation_energy_eV_per_atom": -0.299, "structure_is_from": "Alexandria"}, {"formula": "BaMg2", "space_group": "P6_3/mmc", "share_of_atoms": 0.3, "formation_energy_eV_per_atom": -0.097, "structure_is_from": "the Materials Project"}, {"formula": "BaMgGa", "space_group": "P4/nmm", "share_of_atoms": 0.3, "formation_energy_eV_per_atom": -0.372, "structure_is_from": "OQMD"}], "energy_above_that_mixture_meV_per_atom": 46}, "structure": {"cell": {"a": 11.984, "b": 7.64, "c": 8.026, "beta": 110.81}, "sites": [["Ba", "8f", 0.1704, 0.0714, 0.1373], ["Mg", "8f", 0.0755, 0.3747, 0.4484], ["Ga", "4e", 0, 0.6942, 0.25]], "relaxed_in": "r²SCAN", "before_relaxation": {"source": "a calculated one from the Alexandria database", "space_group": "C2/c", "cell": {"a": 12.018, "b": 7.573, "c": 8.108, "beta": 110.33}, "sites": [["Ba", "8f", 0.17, 0.0742, 0.14], ["Mg", "8f", 0.0787, 0.3757, 0.4481], ["Ga", "4e", 0, 0.6992, 0.25]]}}, "notes_on_the_results": {"notes": ["The relaxed crystal is itself among the listed phases, one from Alexandria.", "No lower state came from starting with parallel or opposed spins."]}, "run_times": {"relaxation_and_ground_state": ["The learned potential PET-MAD, first guess at the structure, which DFT may not use (10 atoms): 11 s on 4 vCPUs (Intel Xeon).", "r²SCAN single point, 3 runs (10 atoms): from 14 s (100 k-points, light settings) to 27 s (24 k-points, spin-polarised) on 4 vCPUs (AMD EPYC), summing to 56 s.", "r²SCAN single point, 8 runs: from 12 s (10 atoms, 294 k-points) to 25 s (20 atoms, 60 k-points, spin-polarised, light settings) on 16 vCPUs (AMD EPYC), summing to 2.4 min.", "r²SCAN relaxation (10 atoms, 135 k-points, 6 steps): 16 s on 16 vCPUs (AMD EPYC).", "r²SCAN single point with band energies (10 atoms, 144 k-points, bands at 164 k-points): 13 s on 16 vCPUs (AMD EPYC).", "Together these used 51 vCPU-minutes."]}}